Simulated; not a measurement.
{"formula": "Pb4ZrTi3O12", "space_group": "I4mm", "property": "point defect", "of": {"defect": "O vacancy", "site": ["O", "4b", 0, 0.5, 0.0734]}, "method": {"name": "HSE06 supercell at one k-point, with the atoms held where r²SCAN left them after a search in PBEsol, and corrected for its size", "program": "VASP 6.6.1, with our DFT code for the band gap and the permittivities, and pydefect 0.10.1 for the correction", "known_error": "Seven anion vacancies' levels were 0.5 eV from measured ones on average."}, "notes": ["Charges from +2 to −2 were calculated, in a supercell of 80 atoms whose images lie 11.1 Å apart. There, at one mean-value k-point, away from Γ, VASP relaxed eleven defect structures with PBEsol, and then, with r²SCAN, the best at each charge that the defect held. A relaxation stops, often at its first step in the second functional, once it is predicted to gain under 4 meV more in the first or 8 meV in the second, and that gain is counted. One that runs out of steps may have up to 50 meV left. The size correction (after Kumagai and Oba) uses a static permittivity of 20 to 99 by axis. Of three sites it is on the one that is lowest at a charge of +2, by 0.43 and 0.49 eV in PBEsol. Its other charges were started only there, and on another site its levels may differ. Of the five sites that O has, only three were calculated.", "In such a compound of Pb and Ti, HSE06's gap may be too wide as well as too narrow, and the levels' depths err with it.", "The remaining notes are on the crystal's structure and ground state.", "The gap in r²SCAN is typically 20 to 30% too narrow, by our tests."], "values": {"host_band_gap_eV": 3.33, "stable_charges": [2, 0], "further_charges_may_be_stable": true, "transition_levels": [{"charges": "+2/0", "above_valence_band_eV": 2.81, "below_conduction_band_eV": 0.52}]}, "structure": {"cell": {"a": 7.869, "c": 8.669}, "sites": [["Pb", "8c", 0.241, 0.241, 0], ["Zr", "2a", 0, 0, 0.2853], ["Ti", "2a", 0, 0, 0.7703], ["Ti", "4b", 0, 0.5, 0.2744], ["O", "2a", 0, 0, 0.0594], ["O", "2a", 0, 0, 0.5675], ["O", "4b", 0, 0.5, 0.0734], ["O", "8d", 0.2482, 0, 0.8185], ["O", "8d", 0.2601, 0, 0.3261]], "relaxed_in": "r²SCAN", "starting_structure": "an ordered model of a disordered alloy, made by putting other elements into a structure from the Materials Project or the Crystallography Open Database and relaxing it with the learned potential PET-OMat"}, "ground_state": {"method": "r²SCAN", "program": "our DFT code", "energy_above_hull_meV_per_atom": 17, "magnetic_order": "none"}, "notes_on_the_results": {"notes": ["VASP then ran HSE06 on three of the defect's structures and on the perfect cell, with the atoms held. Those are the states that were stable in r²SCAN or might become so, and the hybrid hasn't tested any other charge. The valence-band top is the perfect cell's highest level, moved by r²SCAN's step from its k-point to the true top, and the gap of 3.3 eV is HSE06's by our DFT code. These values leave out spin–orbit coupling, which narrows the ground state's gap by 0.02 eV.", "As the Fermi level rises through the gap, the defect's charge goes from +2 to 0. (+2/0) lies 2.81 eV above the valence-band top and 0.52 eV below the conduction-band bottom. It takes more than one electron at once, but there the charge +1 lies 0.03 eV higher, so near that a negative U isn't shown. No negative state was found to be stable in the gap.", "Counting from the valence-band top, the study from r²SCAN's energies, in the same gap, has (+2/0) at 2.77 eV.", "At a charge of +2, its nearest Ti (at first 1.74 Å away) moves about 0.7 Å outwards. At a charge of 0, its nearest Ti (at first 1.74 Å away) moves about 0.15 Å outwards."]}, "run_times": {"this_property": ["Our DFT code, r²SCAN single point (20 atoms, 32 k-points): 10 s on 4 vCPUs (AMD EPYC).", "Our DFT code, HSE06 single point (20 atoms, 32 k-points): 41 s on 16 vCPUs (AMD EPYC).", "Our DFT code, r²SCAN single point with band energies (20 atoms, 4×4×4 k-mesh, bands at 4 k-points): 15 s on 4 vCPUs (AMD EPYC).", "Our DFT code, r²SCAN DFPT Γ-point phonons, permittivity and Born charges with their ground state (20 atoms, 75 k-points, 75-point k-mesh for the density and further k-points of its own for the field's response): 69 s on 16 vCPUs (AMD EPYC).", "Our DFT code, r²SCAN DFPT Γ-point phonons with their ground state (20 atoms, 6×6×6 k-mesh): 2.3 min on 16 vCPUs (AMD EPYC).", "pydefect, finite-size charge corrections, 19 runs: 2 to 4 s each on 4 vCPUs, summing to 47 s.", "Its runs, timed or not, include those on the perfect crystal, and the semilocal search for the defect's structures."]}}